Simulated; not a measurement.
{"formula": "Mg2As2O7", "space_group": "C2/m", "property": "orbital make-up of the electronic states", "method": {"name": "r²SCAN, with Löwdin's projections of the states", "program": "our DFT code", "known_error": "In our tests on 61 crystals, our DFT code and VASP agreed within 0.05 eV on a centre and 1 point on a share nine times in ten, but another choice of orbitals often changes a share by 10 to 60% of itself, and typically moves a centre by 0.1 eV, or by 0.3 for an early metal's d and 0.7 for a metal's p."}, "notes": ["Our DFT code projects the states on free atoms' orbitals, made orthogonal by Löwdin's method, and our own script averages over energy, so counts and shares are approximate.", "A shell's centre is the mean energy of the middle 80% of its filled states, over all its element's atoms, and its marks are the means around their 10% and 90% points. Its count includes its share of the bonds, so a formally empty shell has one too.", "What a shell has below the lowest energy that is counted, as in the 2s bands of N, O and F, is left out, so its count can be short.", "Energies are from the valence-band top, and states are counted down to −12 eV, or −17 for As 4s. A shell may have gaps between its marks, so its centre is a mean and needn't be a level. Weight in a distant band can pull a mark far out, and the centre too.", "The shares of the highest filled and the lowest empty state are means over any states that are degenerate with them. Those within 0.3 eV can differ, since a flatter band nearby can outweigh that state.", "The remaining notes are on the crystal's structure and ground state.", "The gap in r²SCAN is typically 20 to 30% too narrow, by our tests."], "caution": "Some of these results are doubtful; see the notes after them.", "structure": {"cell": {"a": 6.564, "b": 8.528, "c": 4.773, "beta": 103.41}, "sites": [["Mg", "4g", 0, 0.3109, 0], ["As", "4i", 0.2344, 0, 0.4014], ["O", "2c", 0, 0, 0.5], ["O", "4i", 0.4025, 0, 0.7255], ["O", "8j", 0.2338, 0.1639, 0.2093]], "relaxed_in": "r²SCAN", "starting_structure": "a measured one from the Crystallography Open Database"}, "values": {"filled_shells": {"As 4s": {"electrons_per_atom": 0.5, "centre_eV": -8.47, "lower_mark_eV": -10.0, "upper_mark_eV": -5.8}, "As 4p": {"electrons_per_atom": 1.2, "centre_eV": -4.72, "lower_mark_eV": -7.4, "upper_mark_eV": -2.5}, "O 2p": {"electrons_per_atom": 5.1, "centre_eV": -2.21, "lower_mark_eV": -5.8, "upper_mark_eV": -0.4}}, "shares_within_0.3_eV_of_the_valence_band_top_percent": {"O 2p": 98, "the rest": 1}, "shares_within_0.3_eV_of_the_conduction_band_bottom_percent": {"As 4s": 29, "O 2p": 19, "As 4p": 1, "the rest": 51}, "shares_of_the_highest_filled_state_percent": {"O 2p": 99, "the rest": 1}, "shares_of_the_lowest_empty_state_percent": {"As 4s": 28, "O 2p": 16, "As 4p": 1, "the rest": 55}}, "ground_state": {"method": "r²SCAN", "program": "our DFT code", "energy_above_hull_meV_per_atom": 0, "magnetic_order": "none"}, "notes_on_the_results": {"notes": ["The rest of the states lies in shells that aren't named, such as most elements' outer s, or in no orbital, as between the atoms. At the conduction-band bottom it is so large that the named shells are a poor description. Most metals' empty p shells aren't projected on, so their neighbours' counts and shares take in part of that weight."]}, "run_times": {"this_property": ["Our DFT code, r²SCAN single point with density of states (11 atoms, 150 k-points, 1,452-point k-mesh for the density of states): 8 s on 16 vCPUs (AMD EPYC)."]}}